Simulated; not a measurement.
{"formula": "LaIn4", "space_group": "Imma", "property": "orbital make-up of the electronic states", "method": {"name": "r²SCAN, with Löwdin's projections of the states", "program": "our DFT code", "known_error": "In our tests on 61 crystals, our DFT code and VASP agreed within 0.05 eV on a centre and 1 point on a share nine times in ten, but another choice of orbitals often changes a share by 10 to 60% of itself, and typically moves a centre by 0.1 eV, or by 0.3 for an early metal's d and 0.7 for a metal's p."}, "notes": ["Our DFT code projects the states on free atoms' orbitals, made orthogonal by Löwdin's method, and our own script averages over energy, so counts and shares are approximate.", "A shell's centre is the mean energy of the middle 80% of its filled states, over all its element's atoms, and its marks are the means around their 10% and 90% points. Its count includes its share of the bonds, so a formally empty shell has one too.", "Energies are from the Fermi level, and states are counted down to −12 eV, or −17 for La 5d, In 5s and In 5p. A shell may have gaps between its marks, so its centre is a mean and needn't be a level. Weight in a distant band can pull a mark far out, and the centre too.", "Densities of states are of both spins, and are converged to about 5%, except beside narrow peaks and in dips. Those at the Fermi level are averaged over about 0.1 eV, so beside a steep edge they take in its tail.", "The rest of the states lies in shells that aren't named, such as most elements' outer s, or in no orbital, as between the atoms. Most metals' empty p shells aren't projected on, so their neighbours' counts and shares take in part of that weight.", "The d shell of La is wide enough to take in part of the neighbours' states, so its weight in the filled states and at the Fermi level can be too high.", "The f shell of La is empty in the free atom, so its count is mixed in from other states, and its weight in the filled states and at the Fermi level depends much on the projection.", "These states are calculated without spin–orbit coupling, which would split In 5p."], "values": {"filled_shells": {"La 5d": {"electrons_per_atom": 2.4, "centre_eV": -2.19, "lower_mark_eV": -5.8, "upper_mark_eV": -0.5}, "La 4f": {"electrons_per_atom": 0.1, "centre_eV": -1.18, "lower_mark_eV": -3.7, "upper_mark_eV": -0.1}, "In 5s": {"electrons_per_atom": 1.1, "centre_eV": -5.26, "lower_mark_eV": -8.4, "upper_mark_eV": -1.8}, "In 5p": {"electrons_per_atom": 1.9, "centre_eV": -2.99, "lower_mark_eV": -7.2, "upper_mark_eV": -0.7}}, "states_at_the_fermi_level_per_eV_per_atom": 0.43, "mean_states_per_eV_per_atom_in_ranges_from_the_fermi_level": {"−1.5 to 0 eV": 0.52, "−0.3 to 0 eV": 0.39, "0 to 0.3 eV": 0.44, "0 to 1.5 eV": 0.61}, "shares_at_the_fermi_level_percent": {"In 5p": 49, "La 5d": 22, "In 5s": 18, "La 4f": 8, "the rest": 3}, "states_at_the_fermi_level_per_eV_per_atom_of_its_element": {"La 5d": 0.47, "La 4f": 0.17, "In 5s": 0.098, "In 5p": 0.27}}, "structure": {"cell": {"a": 4.91, "b": 7.006, "c": 15.539}, "sites": [["La", "4e", 0, 0.25, 0.3878], ["In", "4a", 0, 0, 0], ["In", "4e", 0, 0.25, 0.6047], ["In", "8h", 0, 0.0308, 0.8025]], "relaxed_in": "r²SCAN", "starting_structure": "a calculated one, made by putting other elements into a structure from the Materials Project or the Crystallography Open Database and relaxing it with the learned potential PET-OMat"}, "ground_state": {"method": "r²SCAN", "program": "our DFT code", "energy_above_hull_meV_per_atom": 6, "magnetic_order": "none"}, "notes_on_the_results": {"notes": ["Within 1.5 eV of the Fermi level the density of states, per eV and atom and averaged over about 0.1 eV, is highest (1.02) at the upper end of that range. Within 1.5 eV of the Fermi level it is lowest (0.38) at −0.35 eV."]}, "run_times": {"this_property": ["Our DFT code, r²SCAN single point with density of states (10 atoms, 8×8×8 k-mesh, 14×14×14 k-mesh for the density of states): 60 s on 16 vCPUs (AMD EPYC)."]}}